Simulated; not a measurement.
{"formula": "BaAu2GeSeS3", "space_group": "P1", "property": "band gap", "method": {"name": "HSE06, without phonons or spin–orbit coupling, but for the values that name the coupling", "program": "dft", "known_error": "In our tests on 150 semiconductors to which it gave 1 to 4 eV, HSE06 missed the measured gap by 0.3 eV on average, and was up to about 1 eV too narrow in ionic ones."}, "notes": ["The change that spin–orbit coupling makes to the gap is from HSE06 made self-consistent with it.", "In our tests on 16 gaps under 4 eV, HSE06 with the coupling was 0.2 eV narrower than measured on average, and it can be 1 eV narrower in an ionic crystal.", "Coordinates of k are in the reciprocal axes of the conventional cell."], "structure": {"cell": {"a": 6.446, "b": 6.433, "c": 6.47, "alpha": 77.91, "beta": 59.81, "gamma": 61.16}, "sites": [["Ba", "1a", 0, 0, 0], ["Au", "1a", 0.4932, 0.3255, 0.6812], ["Au", "1a", 0.5015, 0.6955, 0.3339], ["Ge", "1a", 0.9923, 0.502, 0.512], ["Se", "1a", 0.3791, 0.4968, 0.1607], ["S", "1a", 0.0283, 0.5038, 0.8389], ["S", "1a", 0.6373, 0.8373, 0.5223], ["S", "1a", 0.9596, 0.1734, 0.5017]], "relaxed_in": "r²SCAN+rVV10", "starting_structure": "a calculated one from the Open Quantum Materials Database"}, "values": {"band_gap_eV": 1.49, "gap_type": "indirect", "valence_top_at": "zone-boundary point k = (0, 0.5, −0.5)", "conduction_bottom_at": "Γ", "least_direct_gap_eV": 1.57, "least_direct_gap_at": "zone-boundary point k = (0, 0.5, −0.5)", "band_gap_with_spin_orbit_eV": 1.44, "least_direct_gap_with_spin_orbit_eV": 1.54}, "ground_state": {"method": "r²SCAN+rVV10", "program": "dft", "energy_above_hull_meV_per_atom": 32, "band_gap_eV": 0.97, "band_gap_with_spin_orbit_eV": 0.92, "magnetic_order": "none"}, "run_times": {"this_property": ["HSE06 single point with band energies, 2 runs (8 atoms): 19 s (3×3×3 k-mesh, bands at 1 k-point) and 34 s (80 k-points, bands at 2 k-points) on 16 vCPUs (AMD EPYC).", "HSE06+SOC single point with band energies (8 atoms, 3×3×3 k-mesh, bands at 1 k-point): 2.2 min on 16 vCPUs (AMD EPYC).", "Together these used 50 vCPU-minutes."]}}